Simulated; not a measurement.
{"formula": "Ga3O3N", "space_group": "Pm", "property": "relaxed structure and formation energy", "method": {"name": "r²SCAN", "program": "dft", "known_error": "On oxides and halides in our tests, it missed measured formation enthalpies by 0.07 eV per atom and volumes by 1% on average. Its competing phases and elements may have used any of our builds. Put on one zero, their energies agreed within 0.13 meV per atom in nine of ten, but about one magnetic run in fifty ended in another state."}, "notes": ["A learned potential took the relaxation's first steps, and DFT finished it. No distortion of lower symmetry was looked for, except any that an order of spins or orbitals brings, so the crystal may be unstable against one.", "The hull is built from a list of measured and predicted phases of these elements, in the same method. Most of those were relaxed by a learned potential and then loosely by DFT, which in a few left the potential's cell as it was.", "A label such as Ga1 counts that element's sites, in the structure's order.", "The formation energy is relative to α-Ga, O₂ molecules and N₂ molecules.", "The gap in r²SCAN is typically 20 to 30% too narrow, by our tests."], "values": {"formation_energy_eV_per_atom": -1.606, "energy_above_hull_meV_per_atom": 71, "cohesive_energy_eV_per_atom": 4.72, "band_gap_eV": 1.59, "gap_is_direct": false, "least_direct_gap_eV": 1.62, "density_g_per_cm3": 5.01, "volume_Å3_per_atom": 12.83, "magnetic_order": "none", "dimensions_of_bonding": 3, "is_polar": true, "nearest_neighbours_Å": {"Ga–N": 1.82, "Ga–O": 1.84}, "neighbours": {"Ga1, Ga2, Ga5, Ga6, Ga8 and Ga9": "1 N at 1.82 to 1.83 Å and 3 O at 1.85 to 1.91 Å [GaNO₃ tetrahedron, angles 99 to 117°]", "Ga3 and Ga4": "4 O at 1.84 to 1.90 Å [GaO₄ tetrahedron, angles 102 to 118°]", "Ga7": "2 N at 1.83 Å and 2 O at 1.91 and 1.95 Å [GaN₂O₂ tetrahedron, angles 94 to 120°]", "O1, O2, O3, O4, O5, O6, O7 and O8": "3 Ga at 1.84 to 1.95 Å", "N1, N2, N3 and N4": "3 Ga at 1.82 to 1.83 Å"}, "shortest_distances_of_other_pairs_Å": {"Ga–Ga": 3.08}, "lowest_mixture_of_other_formulas": [{"formula": "Ga2O3", "space_group": "C2/m", "share_of_atoms": 0.714, "formation_energy_eV_per_atom": -2.087, "structure_is_from": "the Materials Project"}, {"formula": "GaN", "space_group": "P6_3mc", "share_of_atoms": 0.286, "formation_energy_eV_per_atom": -0.653, "structure_is_from": "the Materials Project"}], "energy_above_that_mixture_meV_per_atom": 71}, "structure": {"cell": {"a": 7.999, "b": 6.338, "c": 8.13, "beta": 119.33}, "sites": [["Ga", "1a", 0, 0, 0], ["Ga", "1a", 0.0629, 0, 0.6325], ["Ga", "1a", 0.4261, 0, 0.0648], ["Ga", "1b", 0.0732, 0.5, 0.6398], ["Ga", "1b", 0.4203, 0.5, 0.0544], ["Ga", "1b", 0.9909, 0.5, 0.0036], ["Ga", "2c", 0.2252, 0.2501, 0.3865], ["Ga", "2c", 0.5853, 0.2568, 0.8177], ["Ga", "2c", 0.6639, 0.2433, 0.4653], ["O", "1a", 0.1669, 0, 0.896], ["O", "1a", 0.534, 0, 0.9033], ["O", "1b", 0.1533, 0.5, 0.8954], ["O", "1b", 0.801, 0.5, 0.5191], ["O", "2c", 0.1553, 0.2507, 0.5847], ["O", "2c", 0.4895, 0.2518, 0.1996], ["O", "2c", 0.4946, 0.251, 0.5593], ["O", "2c", 0.8521, 0.2469, 0.9017], ["N", "1a", 0.1509, 0, 0.2569], ["N", "1a", 0.8016, 0, 0.5119], ["N", "1b", 0.1422, 0.5, 0.2592], ["N", "1b", 0.5313, 0.5, 0.9039]], "relaxed_in": "r²SCAN", "before_relaxation": {"source": "a calculated one from the Alexandria database", "space_group": "Pm", "cell": {"a": 8.115, "b": 6.409, "c": 8.232, "beta": 119.39}, "sites": [["Ga", "1a", 0, 0, 0], ["Ga", "1a", 0.0585, 0, 0.6289], ["Ga", "1a", 0.4238, 0, 0.0609], ["Ga", "1b", 0.0706, 0.5, 0.6369], ["Ga", "1b", 0.42, 0.5, 0.0506], ["Ga", "1b", 0.9923, 0.5, 0.0036], ["Ga", "2c", 0.224, 0.2501, 0.3839], ["Ga", "2c", 0.585, 0.2574, 0.8163], ["Ga", "2c", 0.662, 0.2427, 0.463], ["O", "1a", 0.1646, 0, 0.8932], ["O", "1a", 0.5332, 0, 0.901], ["O", "1b", 0.1526, 0.5, 0.8932], ["O", "1b", 0.7985, 0.5, 0.5163], ["O", "2c", 0.1506, 0.2505, 0.58], ["O", "2c", 0.4889, 0.2517, 0.1964], ["O", "2c", 0.4934, 0.2509, 0.5575], ["O", "2c", 0.8519, 0.2472, 0.9024], ["N", "1a", 0.1514, 0, 0.2558], ["N", "1a", 0.7989, 0, 0.5104], ["N", "1b", 0.1434, 0.5, 0.258], ["N", "1b", 0.5289, 0.5, 0.8998]]}}, "notes_on_the_results": {"notes": ["Through its 2 to 4 O and 0 to 2 N, each Ga shares corners with 8 Ga (Ga–O/N–Ga 114 to 126°).", "Another structure of this formula, one from the Materials Project in space group R-3m, lies 22 meV per atom below the crystal. That structure has a formation energy of −1.629 eV per atom and 10.2 Å³ per atom, and is listed with 14 atoms in its primitive cell. On its own mesh of k-points, that structure's gap is 2.5 eV in r²SCAN.", "No moments survive from a start with parallel spins.", "The band gap is indirect, from the zone-boundary point k = (0, 0, 0.5) to Γ. The least direct gap lies at Γ. Here k is in the reciprocal axes of the conventional cell."]}, "run_times": {"relaxation_and_ground_state": ["The learned potential PET-MAD, first guess at the structure, which DFT may not use (28 atoms): 14 s on 4 vCPUs (Intel Xeon).", "r²SCAN single point, 2 runs (28 atoms): 15 s (120 k-points) and 16 s (36 k-points, spin-polarised) on 16 vCPUs.", "r²SCAN relaxation (28 atoms, 36 k-points, 4 steps): 10 s on 16 vCPUs (AMD EPYC).", "r²SCAN single point with band energies, 2 runs (28 atoms, 36 k-points): 16 s (bands at 36 k-points) and 20 s (bands at 85 k-points) on 16 vCPUs.", "Together these used 21 vCPU-minutes."]}}